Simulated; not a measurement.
{"series": "Guests making the same hops into vacancies of amorphous Co₅₀Ta₅₀: hop 2, between sites of Co", "what_changes": "the guest", "about": "These values are gathered from the members' own records, and the series may have further members that aren't given here. A pair of members is compared in the methods that have both. The methods disagree on it if two put it in opposite orders, each by more than any stated margin, and it's otherwise too close to tell if one is within that margin. Signs are counted likewise. A percentage is null where the mean size is within the margin. Agreement between methods doesn't show that they're right.", "quantities": [{"quantity": "the energy of putting the guest on that site, against both elements, in eV", "methods_and_checks": ["Plane-wave PAW DFT, on paths that a learned potential proposed, in cells of 100 to 120 atoms that learned potentials quenched. The other methods are single points on them, and PBEsol's and RPBE's are scaled to their own volumes. This missed its check. In 14 cases in glasses of metals alone, changes between guests in the main method's mean activation over the host's own atom were set against those in measured activation energies of diffusion (Hahn et al., 1987; Dörner and Mehrer, 1991; Sharma et al., 1994; Faupel et al., 2003). They were off by a mean of 0.28 eV, or 99% of their measured size, and 3 of the 6 over 0.3 eV had the right sign. No barrier, binding, substitution energy or vacancy's energy was checked by itself. Sites differ, and one guest's barriers in one host scatter by a median 60% of their mean."], "members": [{"member": "Li"}, {"member": "Be"}, {"member": "B"}, {"member": "Na"}, {"member": "Mg"}, {"member": "Al"}, {"member": "Si"}, {"member": "P"}, {"member": "K"}, {"member": "Ti"}, {"member": "V"}, {"member": "Cr"}, {"member": "Mn"}, {"member": "Fe"}, {"member": "Ni"}, {"member": "Cu"}, {"member": "Zn"}, {"member": "Ga"}, {"member": "Ge"}, {"member": "Y"}, {"member": "Zr"}, {"member": "Nb"}, {"member": "Mo"}, {"member": "Ru"}, {"member": "Rh"}, {"member": "Pd"}, {"member": "Ag"}, {"member": "In"}, {"member": "Sn"}, {"member": "Sb"}, {"member": "La"}, {"member": "Hf"}, {"member": "Ta"}, {"member": "W"}, {"member": "Re"}, {"member": "Ir"}, {"member": "Pt"}, {"member": "Au"}, {"member": "Bi"}]}, {"quantity": "the guest's binding to the vacancy, positive where they attract, in eV", "methods_and_checks": ["Plane-wave PAW DFT, on paths that a learned potential proposed, in cells of 100 to 120 atoms that learned potentials quenched. The other methods are single points on them, and PBEsol's and RPBE's are scaled to their own volumes. This missed its check. In 14 cases in glasses of metals alone, changes between guests in the main method's mean activation over the host's own atom were set against those in measured activation energies of diffusion (Hahn et al., 1987; Dörner and Mehrer, 1991; Sharma et al., 1994; Faupel et al., 2003). They were off by a mean of 0.28 eV, or 99% of their measured size, and 3 of the 6 over 0.3 eV had the right sign. No barrier, binding, substitution energy or vacancy's energy was checked by itself. Sites differ, and one guest's barriers in one host scatter by a median 60% of their mean."], "members": [{"member": "Li"}, {"member": "Be"}, {"member": "B"}, {"member": "Na"}, {"member": "Mg"}, {"member": "Al"}, {"member": "Si"}, {"member": "P"}, {"member": "K"}, {"member": "Ti"}, {"member": "V"}, {"member": "Cr"}, {"member": "Mn"}, {"member": "Fe"}, {"member": "Ni"}, {"member": "Cu"}, {"member": "Zn"}, {"member": "Ga"}, {"member": "Ge"}, {"member": "Y"}, {"member": "Zr"}, {"member": "Nb"}, {"member": "Mo"}, {"member": "Ru"}, {"member": "Rh"}, {"member": "Pd"}, {"member": "Ag"}, {"member": "In"}, {"member": "Sn"}, {"member": "Sb"}, {"member": "La"}, {"member": "Hf"}, {"member": "Ta"}, {"member": "W"}, {"member": "Re"}, {"member": "Ir"}, {"member": "Pt"}, {"member": "Au"}, {"member": "Bi"}]}, {"quantity": "the hop's barrier, in eV", "methods_and_checks": ["Plane-wave PAW DFT, on paths that a learned potential proposed, in cells of 100 to 120 atoms that learned potentials quenched. The other methods are single points on them, and PBEsol's and RPBE's are scaled to their own volumes. This missed its check. In 14 cases in glasses of metals alone, changes between guests in the main method's mean activation over the host's own atom were set against those in measured activation energies of diffusion (Hahn et al., 1987; Dörner and Mehrer, 1991; Sharma et al., 1994; Faupel et al., 2003). They were off by a mean of 0.28 eV, or 99% of their measured size, and 3 of the 6 over 0.3 eV had the right sign. No barrier, binding, substitution energy or vacancy's energy was checked by itself. Sites differ, and one guest's barriers in one host scatter by a median 60% of their mean."], "members": [{"member": "Li"}, {"member": "Be"}, {"member": "B"}, {"member": "Na"}, {"member": "Mg"}, {"member": "Al"}, {"member": "Si"}, {"member": "P"}, {"member": "K"}, {"member": "Ti"}, {"member": "V"}, {"member": "Cr"}, {"member": "Mn"}, {"member": "Fe"}, {"member": "Co"}, {"member": "Ni"}, {"member": "Cu"}, {"member": "Zn"}, {"member": "Ga"}, {"member": "Ge"}, {"member": "Y"}, {"member": "Zr"}, {"member": "Nb"}, {"member": "Mo"}, {"member": "Ru"}, {"member": "Rh"}, {"member": "Pd"}, {"member": "Ag"}, {"member": "In"}, {"member": "Sn"}, {"member": "Sb"}, {"member": "La"}, {"member": "Hf"}, {"member": "Ta"}, {"member": "W"}, {"member": "Re"}, {"member": "Ir"}, {"member": "Pt"}, {"member": "Au"}, {"member": "Bi"}]}, {"quantity": "the energy of forming the vacancy beside the guest and making the hop, over that for the host's own atom, in eV", "methods_and_checks": ["Plane-wave PAW DFT, on paths that a learned potential proposed, in cells of 100 to 120 atoms that learned potentials quenched. The other methods are single points on them, and PBEsol's and RPBE's are scaled to their own volumes. This missed its check. In 14 cases in glasses of metals alone, changes between guests in the main method's mean activation over the host's own atom were set against those in measured activation energies of diffusion (Hahn et al., 1987; Dörner and Mehrer, 1991; Sharma et al., 1994; Faupel et al., 2003). They were off by a mean of 0.28 eV, or 99% of their measured size, and 3 of the 6 over 0.3 eV had the right sign. No barrier, binding, substitution energy or vacancy's energy was checked by itself. Sites differ, and one guest's barriers in one host scatter by a median 60% of their mean."], "members": [{"member": "Li"}, {"member": "Be"}, {"member": "B"}, {"member": "Na"}, {"member": "Mg"}, {"member": "Al"}, {"member": "Si"}, {"member": "P"}, {"member": "K"}, {"member": "Ti"}, {"member": "V"}, {"member": "Cr"}, {"member": "Mn"}, {"member": "Fe"}, {"member": "Ni"}, {"member": "Cu"}, {"member": "Zn"}, {"member": "Ga"}, {"member": "Ge"}, {"member": "Y"}, {"member": "Zr"}, {"member": "Nb"}, {"member": "Mo"}, {"member": "Ru"}, {"member": "Rh"}, {"member": "Pd"}, {"member": "Ag"}, {"member": "In"}, {"member": "Sn"}, {"member": "Sb"}, {"member": "La"}, {"member": "Hf"}, {"member": "Ta"}, {"member": "W"}, {"member": "Re"}, {"member": "Ir"}, {"member": "Pt"}, {"member": "Au"}, {"member": "Bi"}]}]}